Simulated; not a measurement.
{"formula": "C18H15Cl2NO3", "space_group": "P-1", "property": "Bader charges", "method": {"name": "r²SCAN+rVV10, with Bader's analysis of the density", "program": "our DFT code", "known_error": "In our tests on over 100 crystals, our DFT code's and VASP's mean charges of an element differed by 0.01 e in the median, and by about 0.3 e at most, in perchlorates, where our DFT code's match a calculation with all the electrons."}, "notes": ["Sites are numbered by element in the order of the structure's list, and are given only where an element's atoms differ by 0.05 e or more.", "A Bader charge is not an oxidation state: in a salt it's usually smaller, and in an alloy it also counts how the atoms share the space.", "Our own script averages the atoms' charges, and gives any maximum of the density on a bond between two like atoms of a non-metal or metalloid to those atoms.", "The remaining notes are on the crystal's structure and ground state.", "In a crystal of molecules, the gap in r²SCAN+rVV10 was typically 35 to 45% narrower than by G₀W₀ in our tests."], "structure": {"cell": {"a": 6.816, "b": 9.621, "c": 13.564, "alpha": 91.12, "beta": 104.22, "gamma": 108.23}, "sites": [["C", "2i", 0.003, 0.1115, 0.1779], ["C", "2i", 0.0075, 0.3302, 0.4053], ["C", "2i", 0.0262, 0.1362, 0.7906], ["C", "2i", 0.0235, 0.9782, 0.1496], ["C", "2i", 0.065, 0.866, 0.7357], ["C", "2i", 0.0925, 0.1189, 0.7037], ["C", "2i", 0.0957, 0.7231, 0.7069], ["C", "2i", 0.1074, 0.9838, 0.6767], ["C", "2i", 0.1226, 0.7095, 0.5241], ["C", "2i", 0.2165, 0.4094, 0.4375], ["C", "2i", 0.3346, 0.7872, 0.553], ["C", "2i", 0.3414, 0.739, 0.7337], ["C", "2i", 0.3595, 0.5935, 0.7184], ["C", "2i", 0.386, 0.6203, 0.0737], ["C", "2i", 0.4387, 0.8024, 0.8463], ["C", "2i", 0.4492, 0.8206, 0.4743], ["C", "2i", 0.4552, 0.837, 0.6625], ["C", "2i", 0.4592, 0.751, 0.017], ["H", "2i", 0.0221, 0.6396, 0.752], ["H", "2i", 0.0453, 0.6723, 0.4436], ["H", "2i", 0.0816, 0.9652, 0.084], ["H", "2i", 0.135, 0.2093, 0.6585], ["H", "2i", 0.1535, 0.9717, 0.607], ["H", "2i", 0.213, 0.5667, 0.0457], ["H", "2i", 0.2929, 0.4418, 0.5182], ["H", "2i", 0.3138, 0.4412, 0.384], ["H", "2i", 0.3494, 0.7791, 0.3949], ["H", "2i", 0.3672, 0.1972, 0.9611], ["H", "2i", 0.3869, 0.8348, 0.0268], ["H", "2i", 0.3814, 0.1656, 0.3253], ["H", "2i", 0.4236, 0.657, 0.1548], ["H", "2i", 0.4663, 0.5402, 0.0668], ["H", "2i", 0.4709, 0.9511, 0.6835], ["O", "2i", 0.36, 0.1113, 0.5083], ["O", "2i", 0.3944, 0.6989, 0.9081], ["O", "2i", 0.469, 0.0682, 0.1275], ["N", "2i", 0.3773, 0.481, 0.7001], ["Cl", "2i", -0.0002, 0.6973, 0.1743], ["Cl", "2i", 0.0768, 0.2534, 0.1024]], "relaxed_in": "r²SCAN+rVV10", "starting_structure": "a measured one from the Crystallography Open Database"}, "values": {"mean_charges_e": {"C": 0.24, "H": 0.07, "O": -1.18, "N": -1.29, "Cl": -0.24}, "charges_of_unlike_sites_e": {"C1": 0.03, "C2": -0.02, "C3": 0.04, "C4": 0.06, "C5": 0.01, "C6": 0.03, "C7": 0.04, "C8": -0.01, "C9": -0.05, "C10": -0.07, "C11": -0.03, "C12": 0.13, "C13": 0.96, "C14": 0.0, "C15": 1.71, "C16": 1.01, "C17": 0.01, "C18": 0.4, "H1": 0.07, "H2": 0.08, "H3": 0.11, "H4": 0.1, "H5": 0.11, "H6": 0.01, "H7": 0.09, "H8": 0.08, "H9": 0.04, "H10": 0.05, "H11": 0.08, "H12": 0.07, "H13": 0.05, "H14": 0.03, "H15": 0.09, "O1": -1.18, "O2": -1.15, "O3": -1.22}, "mean_basin_volumes_Å3": {"C": 9.2, "H": 6.4, "O": 16.8, "N": 22.0, "Cl": 30.7}}, "ground_state": {"method": "r²SCAN+rVV10", "program": "our DFT code", "energy_above_hull_meV_per_atom": 297, "magnetic_order": "none"}, "notes_on_the_results": {"notes": ["The basins leave out 3% of the cell, where the density is under 0.001 electrons per bohr³."]}, "run_times": {"this_property": ["Our DFT code, r²SCAN+rVV10 single point with Bader charges (78 atoms, 48 k-points): 71 s on 16 vCPUs (Intel Xeon)."]}}